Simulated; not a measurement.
{"formula": "CsBaPS4", "space_group": "Pnma", "property": "band gap under pressure", "method": {"name": "r²SCAN+rVV10, from cells of slightly less and more volume with the shape and atoms relaxed, at 0 K", "program": "dft", "known_error": "In our tests of r²SCAN on nine mostly stiff crystals without moments, the gap's dE/d ln V was on average 1.0 eV from the measured one and its dE/dP 7 meV per GPa, though a soft crystal's error per GPa can be many times that."}, "notes": ["The remaining notes are on the crystal's structure and ground state.", "The gap in r²SCAN+rVV10 is typically 20 to 30% too narrow, by our tests."], "structure": {"cell": {"a": 11.618, "b": 6.809, "c": 10.032}, "sites": [["Cs", "4c", 0.0692, 0.25, 0.1387], ["Ba", "4c", 0.1515, 0.25, 0.5979], ["P", "4c", 0.3226, 0.25, 0.8834], ["S", "4c", 0.4104, 0.25, 0.0603], ["S", "4c", 0.4296, 0.25, 0.7212], ["S", "8d", 0.2226, 0.0041, 0.8704]], "relaxed_in": "r²SCAN+rVV10", "starting_structure": "a calculated one from the Materials Project"}, "values": {"gap_slope_with_pressure_meV_per_GPa": -56.7, "gap_slope_with_log_volume_eV": 1.47, "least_direct_gap_slope_with_log_volume_eV": 1.44, "hydrostatic_bulk_modulus_GPa": 25.9}, "ground_state": {"method": "r²SCAN+rVV10", "program": "dft", "energy_above_hull_meV_per_atom": 0, "band_gap_eV": 2.66, "magnetic_order": "none"}, "notes_on_the_results": {"notes": ["With 2% less and more volume (steps of 0.02 in ln V), and the shape and atoms relaxed, the pressure changes by +0.55 and −0.49 GPa, which is a bulk modulus of 25.9 GPa. Each 1% of volume changes a by 0.41%, b by 0.30% and c by 0.29%.", "The r²SCAN+rVV10 gap changes by −29 meV when squeezed and by +30 meV when stretched, so dE/d ln V is 1.47 eV and dE/dP is −56.7 meV per GPa.", "The least direct gap changes by −28 meV when squeezed and by +29 meV when stretched, so its dE/d ln V is 1.44 eV and its dE/dP is −55.7 meV per GPa."]}, "run_times": {"this_property": ["r²SCAN+rVV10 relaxation in a fixed cell, 8 runs (28 atoms, 54 k-points): from 20 s (3 steps) to 42 s (5 steps) on 16 vCPUs (AMD EPYC), summing to 3.5 min.", "r²SCAN+rVV10 single point with band energies, 3 runs (28 atoms, 12 k-points, bands at 21 k-points): 11 s each on 16 vCPUs (AMD EPYC), summing to 33 s.", "Together these used 65 vCPU-minutes."]}}